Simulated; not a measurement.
{"formula": "C20H22AuF6N2O6Sb", "space_group": "P-1", "property": "effective masses", "method": {"name": "r²SCAN+rVV10 without spin–orbit coupling or phonons, as the bare bands' conductivity masses, averaged over each edge's carriers at 300 K", "program": "The DFT code and BoltzTraP2 26.3.1"}, "notes": ["A carrier's mass is the harmonic mean over directions.", "The distance to the next band is the least at one k-point, among the states within 0.1 eV of the edge.", "Spin–orbit coupling on its heavy atoms can change the masses markedly.", "Values are capped at 50 mₑ. A heavier mass is only rough, and the interpolation's noise can make it far too light.", "Coordinates of k are in the reciprocal axes of the conventional cell.", "The remaining notes are on the crystal's structure and ground state.", "In a crystal of molecules, the gap in r²SCAN+rVV10 was typically 35 to 45% narrower than by G₀W₀ in our tests."], "caution": "Some of these results are doubtful; see the notes after them.", "structure": {"cell": {"a": 7.283, "b": 8.649, "c": 10.545, "alpha": 97.42, "beta": 108.35, "gamma": 103.72}, "sites": [["N", "2i", 0.1789, 0.898, 0.9429], ["H", "2i", 0.0367, 0.3308, 0.9428], ["H", "2i", 0.0705, 0.3585, 0.3146], ["H", "2i", 0.0835, 0.2801, 0.7882], ["H", "2i", 0.1375, 0.5585, 0.4185], ["H", "2i", 0.2083, 0.9405, 0.2465], ["H", "2i", 0.2787, 0.3117, 0.9512], ["H", "2i", 0.2709, 0.4174, 0.4771], ["H", "2i", 0.3007, 0.2156, 0.336], ["H", "2i", 0.3819, 0.8241, 0.2967], ["H", "2i", 0.4131, 0.0108, 0.4066], ["H", "2i", 0.4183, 0.3596, 0.7833], ["Au", "1a", 0, 0, 0], ["Sb", "1b", 0, 0, 0.5], ["C", "2i", 0.1492, 0.3493, 0.8942], ["C", "2i", 0.1944, 0.46, 0.3878], ["C", "2i", 0.2676, 0.8314, 0.8931], ["C", "2i", 0.3385, 0.5771, 0.8391], ["C", "2i", 0.3697, 0.7445, 0.8351], ["C", "2i", 0.3652, 0.9458, 0.3006], ["C", "2i", 0.3988, 0.2708, 0.2856], ["C", "2i", 0.4278, 0.4343, 0.2762], ["C", "2i", 0.4393, 0.4876, 0.7837], ["C", "2i", 0.4972, 0.8183, 0.769], ["O", "2i", 0.2072, 0.5205, 0.8993], ["O", "2i", 0.3336, 0.5295, 0.3252], ["O", "2i", 0.493, 0.0266, 0.2351], ["F", "2i", 0.0466, 0.9838, 0.6841], ["F", "2i", 0.1117, 0.8266, 0.4729], ["F", "2i", 0.259, 0.1535, 0.5531]], "relaxed_in": "r²SCAN+rVV10", "starting_structure": "a measured one from the Crystallography Open Database"}, "values": {"electron_mass_mₑ": 2.6, "electron_masses_by_direction_mₑ": {"at 5° from a": 1.0, "at 12° from the normal to the ac plane": 7.4, "at 2° from the normal to the ab plane": "over 50"}, "electron_density_of_states_mass_mₑ": 4.2, "effective_density_of_conduction_states_at_300_K_per_cm3": 2.2e+20, "conduction_bottom_at": "zone-boundary point k = (0.5, 0, 0)", "distance_to_the_next_conduction_band_eV": 0.36, "hole_mass_mₑ": 4.5, "hole_masses_by_direction_mₑ": {"at 7° from [1−1−1]": 1.9, "at 26° from [111]": 9.4, "at 11° from [01−1]": 45}, "hole_density_of_states_mass_mₑ": 7.2, "effective_density_of_valence_states_at_300_K_per_cm3": 4.8e+20, "valence_top_at": "zone-boundary point k = (0.5, 0, 0)", "distance_to_the_next_valence_band_eV": 0.08}, "ground_state": {"method": "r²SCAN+rVV10", "program": "dft", "energy_above_hull_meV_per_atom": 284, "magnetic_order": "none"}, "notes_on_the_results": {"notes": ["Electrons, whose edge lies at the zone-boundary point k = (0.5, 0, 0): 1.01 mₑ at 5° from a, 7.41 at 12° from the normal to the ac plane and 120 at 2° from the normal to the ab plane, with a harmonic mean of 2.65. Their density-of-states mass, with all bands and valleys, is 4.20 mₑ. At the edge's own wavevector, the next band lies 0.50 eV higher. Among the states within 0.1 eV of the edge, that vertical distance falls to about 0.36 eV.", "The remaining notes are on the crystal's structure and ground state.", "Its volume ends 5% smaller than in the measured structure from which it began. The calculation leaves out thermal and zero-point expansion."], "on_the_method": {"known_error": "We have no test on crystals of molecules or on bands as narrow as its holes', whose masses depend strongly on the functional, and whose real carriers often hop as small polarons."}}, "run_times": {"this_property": ["r²SCAN+rVV10 single point with band energies, 6 runs (58 atoms, 18 k-points): from 18 s (bands at 1 k-point) to 2.7 min (bands at 320 k-points) on 16 vCPUs (Intel Xeon), summing to 6.7 min.", "BoltzTraP2, band interpolation and Boltzmann transport (58 atoms, 6 bands, 572 irreducible k-points): 5 s on 4 vCPUs (Intel Xeon).", "Together these used 1.8 vCPU-hours."]}}